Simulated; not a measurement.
{"formula": "Ca2Ni3Si2", "space_group": "C2/m", "property": "orbital make-up of the electronic states", "method": {"name": "r²SCAN, with Löwdin's projections of the states", "program": "our DFT code", "known_error": "In our tests on 61 crystals, our DFT code and VASP agreed within 0.05 eV on a centre and 1 point on a share nine times in ten, but another choice of orbitals often changes a share by 10 to 60% of itself, and typically moves a centre by 0.1 eV, or by 0.3 for an early metal's d and 0.7 for a metal's p."}, "notes": ["Our DFT code projects the states on free atoms' orbitals, made orthogonal by Löwdin's method, and our own script averages over energy, so counts and shares are approximate.", "A shell's centre is the mean energy of the middle 80% of its filled states, over all its element's atoms, and its marks are the means around their 10% and 90% points. Its count includes its share of the bonds, so a formally empty shell has one too.", "Energies are from the Fermi level, and states are counted down to −12 eV, or −17 for Si 3p. A shell may have gaps between its marks, so its centre is a mean and needn't be a level. Weight in a distant band can pull a mark far out, and the centre too.", "Densities of states are of both spins, and are converged to about 5%, except beside narrow peaks and in dips. Those at the Fermi level are averaged over about 0.1 eV, so beside a steep edge they take in its tail.", "The rest of the states lies in shells that aren't named, such as most elements' outer s, or in no orbital, as between the atoms. Most metals' empty p shells aren't projected on, so their neighbours' counts and shares take in part of that weight.", "The empty d shell of Ca is projected on for the shares, and not for the counts.", "The d shell of Ca is wide enough to take in part of the neighbours' states, so its weight at the Fermi level can be too high."], "values": {"filled_shells": {"Ni 3d": {"electrons_per_atom": 9.0, "centre_eV": -2.04, "lower_mark_eV": -3.7, "upper_mark_eV": -1.0}, "Si 3p": {"electrons_per_atom": 3.5, "centre_eV": -3.39, "lower_mark_eV": -5.7, "upper_mark_eV": -0.7}}, "states_at_the_fermi_level_per_eV_per_atom": 0.49, "mean_states_per_eV_per_atom_in_ranges_from_the_fermi_level": {"−1.5 to 0 eV": 1.04, "−0.3 to 0 eV": 0.46, "0 to 0.3 eV": 0.44, "0 to 1.5 eV": 0.48}, "shares_at_the_fermi_level_percent": {"Ni 3d": 45, "Si 3p": 27, "Ca 3d": 17, "the rest": 11}, "states_at_the_fermi_level_per_eV_per_atom_of_its_element": {"Ca 3d": 0.3, "Ni 3d": 0.51, "Si 3p": 0.46}}, "structure": {"cell": {"a": 10.716, "b": 3.771, "c": 6.641, "beta": 118.34}, "sites": [["Ca", "4i", 0.3649, 0, 0.2468], ["Ni", "2a", 0, 0, 0], ["Ni", "4i", 0.1611, 0, 0.4246], ["Si", "4i", 0.3684, 0, 0.7777]], "relaxed_in": "r²SCAN", "starting_structure": "a calculated one from the Alexandria database"}, "ground_state": {"method": "r²SCAN", "program": "our DFT code", "energy_above_hull_meV_per_atom": 52, "magnetic_order": "none"}, "notes_on_the_results": {"notes": ["Within 1.5 eV of the Fermi level the density of states, per eV and atom and averaged over about 0.1 eV, is highest (2.34) at −1.30 eV. It stays above half of that from −1.53 to −0.98 eV, which reaches beyond those 1.5 eV. Within 1.5 eV of the Fermi level it is lowest (0.35) at the upper end of that range.", "The remaining notes are on the crystal's structure and ground state.", "Another structure of this formula, one built by analogy with a form of Ca₂Ni₃Ge₂, in space group Pmma, lies 43 meV per atom below the crystal."]}, "run_times": {"this_property": ["Our DFT code, r²SCAN single point with density of states, 2 runs (7 atoms, 11×11×11 k-mesh, 20×20×20 k-mesh for the density of states): 43 to 56 s each on 16 vCPUs (AMD EPYC).", "Of these, the runs added for the analysis of the shells (methods run: r²SCAN) used 11 vCPU-minutes.", "Of these, the runs added for the analysis of the Fermi level (methods run: r²SCAN) used 15 vCPU-minutes.", "A calculation may also rest on runs that weren't added for it."]}}